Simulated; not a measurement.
{"formula": "Pd5GeBi", "space_group": "P4/mmm", "property": "electric field gradients and quadrupole couplings", "method": {"name": "r²SCAN", "program": "our DFT code", "known_error": "In our tests on 74 crystals, 83 quadrupole couplings of various elements lay typically 10% from the measured ones, and within 25% four times in five, though small ones can be far off."}, "notes": ["The gradients are for atoms at rest. Vzz is the tensor's principal value of largest size. A coupling is the size of eQVzz/h, for the isotope's tabulated quadrupole moment Q (Stone, IAEA, INDC(NDS)-0833, 2021, and for Bi arXiv:2503.19488). A site's number counts its element's sites in the structure's order. The gradients are calculated with harder PAW data than usual, which can change the gradients at elements other than Bi by about a tenth.", "Spin–orbit coupling is left out, which can move the gradients at and beside Bi. In our tests it moved some heavy elements' by next to nothing, and Bi's in Bi₂Se₃ by over half."], "caution": "Some of these results are doubtful; see the notes after them.", "values": {"sites": {"Pd1": {"Vzz_1e21_V_per_m2": -6.99, "asymmetry": 0.0, "isotope": "105Pd", "quadrupole_coupling_size_MHz": 112, "highest_NQR_line_MHz": 33.5}, "Pd2": {"Vzz_1e21_V_per_m2": -2.86, "asymmetry": 0.33, "isotope": "105Pd", "quadrupole_coupling_size_MHz": 45.7, "highest_NQR_line_MHz": 13.4}, "Ge": {"Vzz_1e21_V_per_m2": -0.27, "asymmetry": 0.0, "isotope": "73Ge", "quadrupole_coupling_size_MHz": 1.28, "highest_NQR_line_MHz": 0.214}, "Bi": {"Vzz_1e21_V_per_m2": 9.42, "asymmetry": 0.0, "Vzz_axis": "along c", "isotope": "209Bi", "quadrupole_coupling_size_MHz": 96.2, "highest_NQR_line_MHz": 16.0}}}, "structure": {"cell": {"a": 4.05, "c": 7.18}, "sites": [["Pd", "1a", 0, 0, 0], ["Pd", "4i", 0, 0.5, 0.2963], ["Ge", "1b", 0, 0, 0.5], ["Bi", "1c", 0.5, 0.5, 0]], "relaxed_in": "r²SCAN", "starting_structure": "a calculated one, made by putting other elements into a structure from the Materials Project or the Crystallography Open Database and relaxing it with the learned potential PET-OMat"}, "ground_state": {"method": "r²SCAN", "program": "our DFT code", "energy_above_hull_meV_per_atom": 0, "magnetic_order": "none"}, "notes_on_the_results": {"notes": ["By Löwdin's projections, Bi's p orbital along the axis of Vzz holds 1.04 electrons, and the two across it 1.05 each on average. These counts move charge from anions to cations, so they compare only between sites with like neighbours, and to about 0.03 electron. In our tests an imbalance of under 0.2 electron followed the gradient poorly.", "The gradient at Pd1 and Pd2 is what is left of large parts that cancel. In our repeats of gradients over 0.3 × 10²¹ V/m² that passed our other checks, our DFT code's and VASP's sizes differed by over a quarter at 3 of 36 sites of Pd and 12 of 55 of Pt.", "At Pd1, Pd2 and Ge, a coarser mesh of k-points may change the gradient by up to a quarter, or by 0.04 × 10²¹ V/m² where it is small."]}, "run_times": {"this_property": ["Our DFT code, r²SCAN single point with electric field gradients (7 atoms, 3,136 k-points, 800 eV cutoff): 31 s on 16 vCPUs (AMD EPYC).", "Our DFT code, r²SCAN single point with electric field gradients (7 atoms, 1,536 k-points, 800 eV cutoff): 67 s on 4 vCPUs (AMD EPYC).", "Our DFT code, r²SCAN single point (7 atoms, 720 k-points): 19 s on 4 vCPUs (AMD EPYC).", "Together these used 14 vCPU-minutes."]}}